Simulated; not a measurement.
{"formula": "CaDyReH6", "space_group": "F-43m", "property": "relaxed structure and formation energy", "method": {"name": "r²SCAN", "program": "our DFT code", "known_error": "On compounds of trivalent lanthanides with 4f in the core in our tests, it missed measured volumes by 1.5% and five formation enthalpies by 0.1 eV per atom on average. Its competing phases and elements may have used any of our builds. Put on one zero, their energies agreed within 0.13 meV per atom in nine of ten, but about one magnetic run in fifty ended in another state."}, "notes": ["A learned potential took the relaxation's first steps, and DFT finished it. No distortion of lower symmetry was looked for, except any that an order of spins or orbitals brings, so the crystal may be unstable against one.", "The values with spin–orbit coupling rest on a further run, with no atom moved. All the others leave it out.", "The hull is built from a list of measured and predicted phases of these elements, in the same method. Most of those were relaxed by a learned potential and then loosely by DFT, which in a few left the potential's cell as it was.", "The formation energy leaves out zero-point energy, which matters with so much hydrogen.", "Our list of phases has no other structure of this formula, so none was compared.", "Dy is calculated as trivalent, with its 4f electrons held in the core, so their moment and levels are left out. Its PAW file is pslibrary's, regenerated with an added f projector that was set by agreement with VASP.", "Holding 4f in the core leaves false steps in formation energy from one lanthanide to the next. The energy above the hull mostly cancels these steps. A frozen 4f shell overstates the lanthanides' contraction. In our r²SCAN tests against measured cells, insulators' volumes were typically 2% too large with Pr or Nd and 1 to 2% too small with Dy to Tm, against 0.5% too large with Y, La or Lu.", "The gap in r²SCAN is usually too narrow, but the 4f levels that are left out, above all Pr's and Tb's, can really lie inside a wide gap, and make the real one narrower still.", "With spin–orbit coupling a gap in r²SCAN is usually too narrow, so it needn't be nearer the real one than the gap without.", "Its values with spin–orbit coupling are our DFT code's without it, plus the changes that VASP finds in r²SCAN, since our DFT code can't add it with our PAW files that hold 4f electrons in the core."], "values": {"formation_energy_eV_per_atom": -0.644, "energy_above_hull_meV_per_atom": 0, "band_gap_eV": 2.41, "gap_is_direct": false, "least_direct_gap_eV": 2.46, "density_g_per_cm3": 7.17, "volume_Å3_per_atom": 10.16, "magnetic_order_without_4f_moments": "none", "formation_energy_with_spin_orbit_eV_per_atom": -0.635, "band_gap_with_spin_orbit_eV": 2.27, "least_direct_gap_with_spin_orbit_eV": 2.33, "dimensions_of_bonding": 3, "is_polar": false, "nearest_neighbours_Å": {"Re–H": 1.77, "Ca–H": 2.53, "Dy–H": 2.53}, "neighbours": {"Ca": "12 H at 2.53 Å [CaH₁₂ cuboctahedron]", "Dy": "12 H at 2.53 Å and 4 Re at 3.10 Å [DyH₁₂ cuboctahedron]", "Re": "6 H at 1.77 Å, 4 Ca at 3.10 Å and 4 Dy at 3.10 Å [ReH₆ octahedron]", "H": "1 Re at 1.77 Å, 2 Ca at 2.53 Å and 2 Dy at 2.53 Å"}, "shortest_distances_of_other_pairs_Å": {"Ca–Dy": 3.58}, "lowest_mixture_of_other_formulas": [{"formula": "DyH3", "space_group": "P-3c1", "share_of_atoms": 0.444, "formation_energy_eV_per_atom": -0.726, "structure_is_from": "the Materials Project"}, {"formula": "CaH2", "space_group": "Pnma", "share_of_atoms": 0.286, "formation_energy_eV_per_atom": -0.673, "structure_is_from": "the Materials Project"}, {"formula": "CaReH9", "space_group": "P6_3/mmc", "share_of_atoms": 0.175, "formation_energy_eV_per_atom": -0.27, "structure_is_by_analogy": true}, {"formula": "Re", "share_of_atoms": 0.095}], "energy_above_that_mixture_meV_per_atom": -82}, "structure": {"cell": {"a": 7.152}, "sites": [["Ca", "4a", 0, 0, 0], ["Dy", "4b", 0.5, 0.5, 0.5], ["Re", "4c", 0.25, 0.25, 0.25], ["H", "24g", 0.0031, 0.25, 0.25]], "relaxed_in": "r²SCAN", "before_relaxation": {"source": "a calculated one, made by putting other elements into a structure from the Materials Project or the Crystallography Open Database and relaxing it with the learned potential PET-OMat", "space_group": "F-43m", "cell": {"a": 7.195}, "sites": [["Ca", "4a", 0, 0, 0], ["Dy", "4b", 0.5, 0.5, 0.5], ["Re", "4c", 0.25, 0.25, 0.25], ["H", "24g", 0.0028, 0.25, 0.25]]}}, "notes_on_the_results": {"notes": ["Through its 12 H, Ca shares faces with 6 Dy and 4 Re, and corners with 12 Ca. Through its 12 H, Dy shares faces with 6 Ca and 4 Re, and corners with 12 Dy. Through its 6 H, Re shares faces with 4 Ca and 4 Dy.", "The formation energy is relative to fcc Ca, hcp Dy (taken without spin, though weak 5d moments would lower that metal by about 20 meV per atom in r²SCAN with 4f frozen), hcp Re and H₂ molecules.", "The relaxed crystal is itself among the listed phases, one from our own calculations.", "No moments survive from a start with parallel spins.", "The band gap is indirect, from W to X. The least direct gap lies at X.", "In VASP's r²SCAN, the gap with spin–orbit coupling is 2.28 eV, against 2.42 eV without it. Its band edges weren't searched for again with spin–orbit coupling, so its gap with that may be too wide."]}, "run_times": {"relaxation_and_ground_state": ["Our DFT code, r²SCAN single point, 2 runs (9 atoms): 8 s (432 k-points) and 9 s (5×5×5 k-mesh, spin-polarised) on 4 vCPUs (Intel Xeon).", "Our DFT code, r²SCAN relaxation (9 atoms, 5×5×5 k-mesh, 5 steps): 10 s on 4 vCPUs (Intel Xeon).", "Our DFT code, r²SCAN single point with band energies, 2 runs (9 atoms, 5×5×5 k-mesh): 8 s (bands at 29 k-points) and 8 s (bands at 8 k-points) on 4 vCPUs (Intel Xeon)."]}}